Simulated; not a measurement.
{"formula": "CuNiO2", "space_group": "P6_3/mmc", "property": "magnetic ground state among collinear orders", "method": {"name": "r²SCAN+U (U = 2.4 eV on Ni)", "program": "dft", "known_error": "On oxides and halides with a U in our tests, it told rightly whether a magnet has a net moment or is an antiferromagnet in 158 of 184, missed measured ordered moments by 0.3 μB on average, and gave an order to 10 of 11 that really have none. Its competing phases and elements may have used any of our builds. Put on one zero, their energies agreed within 0.13 meV per atom in nine of ten, but about one magnetic run in fifty ended in another state."}, "notes": ["The moments are spins alone, and a site's is that within a sphere whose radius is about 0.4 of its atom's shortest bond.", "The polarisation is averaged over about 0.1 eV.", "r²SCAN binds monovalent Cu in oxides too weakly against divalent Cu and the metal, by about 0.1 eV for each Cu atom in our test against measurement. So it makes Cu₂O unstable against CuO and Cu, though the real one is stable."], "caution": "Some of these results are doubtful; see the notes after them.", "values": {"magnetic_order": "ferromagnetic", "kind_of_order_is_decided_in_this_method": true, "net_moment_μB_per_formula_unit": 1.0, "magnetisation_T": 0.28, "site_moments_μB": {"Cu": -0.24, "Ni": 1.36, "O": -0.08}, "spin_polarisation_at_fermi_level_percent": 100, "whole_band_gap_of_the_insulating_spin_eV": 2.77, "list_of_orders": [{"order": "parallel spins", "energy_meV_per_magnetic_atom": 0}, {"order": "spins opposed in none of the Ni–Ni pairs at 2.95 Å and all at 5.62 Å", "energy_meV_per_magnetic_atom": 47}, {"order": "spins opposed in 2/3 of the Ni–Ni pairs at 2.95 Å and none at 5.62 Å", "energy_meV_per_magnetic_atom": 62}, {"order": "spins opposed in 2/3 of the Ni–Ni pairs at 2.95 Å and all at 5.62 Å", "energy_meV_per_magnetic_atom": 76}]}, "structure": {"cell": {"a": 2.948, "c": 11.231}, "sites": [["Cu", "2c", "1/3", "2/3", 0.25], ["Ni", "2a", 0, 0, 0], ["O", "4f", "1/3", "2/3", 0.091]], "relaxed_in": "r²SCAN+U (U = 2.4 eV on Ni)", "starting_structure": "a calculated one from the Alexandria database"}, "ground_state": {"method": "r²SCAN+U", "program": "dft", "energy_above_hull_meV_per_atom": 123}, "notes_on_the_results": {"notes": ["By their coarse meshes of k-points, the list's energies can be several meV off.", "Another structure of this formula, one from the Materials Project in space group C2/m, lies 92 meV per atom below the crystal.", "This is the lowest state found from seven collinear starts. The list's distances and energies, per Ni, are from rougher runs with fewer k-points, on the structure relaxed from parallel spins. With the two compared states relaxed and with the full k-points, the best other state lies 47 meV per Ni higher. The list leaves out the state without moments, which lies at +939.", "The electrons with a U may settle in several states, and this is the lowest that a search found in this cell.", "It is a half-metal, with its gap in the minority spin.", "The crystal comes out as a metal with its U, which suits insulators: a U favours moments, and an order of charges or orbitals that would open a gap can be missed."]}}